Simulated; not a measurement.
{"formula": "Er2S3", "space_group": "P2_1/m", "property": "the gap and the moments in a hybrid functional", "method": {"name": "a hybrid functional, starting from the crystal as relaxed in r²SCAN", "program": "dft", "settings": {"hybrid": "r2SCANh"}, "run_in": "r²SCANh", "as_run": ["The DFT code calculated the crystal as relaxed in r²SCAN, with no atom moved, in r²SCANh, which has 10% exact exchange at every range, with the rest of exchange and correlation from r²SCAN."], "in_general": "Bands and any moments are made self-consistent in the hybrid from the ground state's magnetic order, with atoms held and without spin–orbit coupling. The less a crystal screens, the more exact exchange it needs. In our tests against 125 nonmagnetic solids' measured gaps, HSE06 was mostly nearer where PBE0 gave under 5 eV, which averaged 0.5 too wide. PBE0 was nearer above. Beyond 6.5 eV both fell short. The DFT code gives the levels and the moments, and our own scripts find the band edges among them.", "caveats": ["The 4f electrons of Er are held in the core, so these bands lack their levels, some of which may really lie inside a gap.", "Our PAW files hold the 4f electrons of Er in the core, as those of a trivalent ion, so its 4f moments and levels are left out unless a method treats that shell by name."]}, "notes": ["The DFT code calculated the crystal as relaxed in r²SCAN, with no atom moved, in r²SCANh, which has 10% exact exchange at every range, with the rest of exchange and correlation from r²SCAN.", "The 4f electrons of Er are held in the core, so these bands lack their levels, some of which may really lie inside a gap."], "structure": {"cell": {"a": 10.077, "b": 3.975, "c": 17.489, "beta": 98.64}, "sites": [["Er", "2e", 0.0131, 0.25, 0.1006], ["Er", "2e", 0.3112, 0.25, 0.4797], ["Er", "2e", 0.3124, 0.25, 0.7793], ["Er", "2e", 0.3758, 0.25, 0.0701], ["Er", "2e", 0.6699, 0.25, 0.7183], ["Er", "2e", 0.9515, 0.25, 0.3852], ["S", "2e", 0.1328, 0.25, 0.969], ["S", "2e", 0.1815, 0.25, 0.3187], ["S", "2e", 0.2309, 0.25, 0.6273], ["S", "2e", 0.4477, 0.25, 0.9247], ["S", "2e", 0.4928, 0.25, 0.2322], ["S", "2e", 0.5485, 0.25, 0.5759], ["S", "2e", 0.7898, 0.25, 0.8681], ["S", "2e", 0.8624, 0.25, 0.2174], ["S", "2e", 0.8844, 0.25, 0.5323]], "relaxed_in": "r²SCAN", "starting_structure": "a measured one from the Crystallography Open Database"}, "values": {"band_gap_by_r²SCANh_in_eV": 2.37}, "notes_on_the_results": {"notes": ["Band gap (r²SCANh): 2.37 eV, direct, at Γ. r²SCAN's own gap is 1.81 eV, and direct."]}, "run_times": {"this_calculation": ["r²SCANh single point with band energies (30 atoms, 18 k-points, bands at 3 k-points): 3.7 min on 32 vCPUs (AMD EPYC)."]}}